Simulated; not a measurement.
{"formula": "Mn5SnO8", "space_group": "P1", "property": "Mössbauer parameters", "of": {"nucleus": "119Sn"}, "method": {"name": "r²SCAN", "program": "dft", "known_error": "In our tests its isomer shifts missed 27 measured ones by 0.12 mm/s on average, and its splittings were typically a quarter off, and too large for tin(II)."}, "notes": ["The parameters are for atoms at rest. Velocities are for the γ ray of 23.87 keV. They are calculated without the U, on the structure and in the magnetic order that r²SCAN+U gave. The splitting has the sign of eQVzz, for the excited level's tabulated quadrupole moment Q of −132 mb (Stone, IAEA, INDC(NDS)-0833, 2021). A site's number counts its element's sites in the structure's order.", "The hyperfine field rests on the calculated magnetic order, leaves out its orbital and dipolar parts, and isn't given as a value. At Sb in Pd₂MnSb it was 15% too large (Phys. Rev. C 13, OSTI 7362589).", "The isomer shift is against CaSnO₃ or SnO₂, from the density at the nucleus by a straight line that is fitted to the measured shifts of 27 sites. How well it ranks similar crystals hasn't been tested.", "Spin–orbit coupling is left out, which can move the gradients at and beside Sn. In our tests it moved some heavy elements' by next to nothing, and Bi's in Bi₂Se₃ by over half.", "The gradients are those of the magnetic state, whose order, uneven filling of the orbitals or slight distortion can give a site a gradient or an asymmetry that the structure's symmetry forbids.", "The remaining notes are on the crystal's structure and ground state.", "In our tests on oxides, the gap in r²SCAN with a U missed measured ones by 0.5 eV on average, and was about as often too wide as too narrow.", "r²SCAN+U can choose the wrong magnetic order, or give one to a crystal that really has none."], "caution": "Some of these results are doubtful; see the notes after them.", "structure": {"cell": {"a": 6.062, "b": 6.21, "c": 10.523, "alpha": 87.8, "beta": 73.56, "gamma": 61.61}, "sites": [["Mn", "1a", 0, 0, 0], ["Mn", "1a", -0.009, 0.2424, 0.2444], ["Mn", "1a", -0.0002, 0.9746, 0.5007], ["Mn", "1a", 0.0062, 0.73, 0.744], ["Mn", "1a", 0.0106, 0.4825, 0.4978], ["Mn", "1a", 0.3787, 0.5608, 0.185], ["Mn", "1a", 0.3899, 0.04, 0.6869], ["Mn", "1a", 0.4814, 0.0102, 0.0032], ["Mn", "1a", 0.49, 0.4858, 0.5015], ["Mn", "1a", 1.0005, 0.4852, 0.9984], ["Sn", "1a", 0.605, 0.9224, 0.3113], ["Sn", "1a", 0.6104, 0.4298, 0.8104], ["O", "1a", 0.2145, 0.6272, 0.8776], ["O", "1a", 0.2212, 0.3854, 0.1122], ["O", "1a", 0.2222, 0.129, 0.3794], ["O", "1a", 0.231, 0.8448, 0.6361], ["O", "1a", 0.2666, 0.1158, 0.8882], ["O", "1a", 0.2673, 0.6115, 0.3887], ["O", "1a", 0.2623, 0.8978, 0.1153], ["O", "1a", 0.2697, 0.3777, 0.617], ["O", "1a", 0.7285, 0.8795, 0.1116], ["O", "1a", 0.7322, 0.1058, 0.8809], ["O", "1a", 0.7313, 0.5971, 0.3835], ["O", "1a", 0.7377, 0.3582, 0.6137], ["O", "1a", 0.7541, 0.1038, 0.3722], ["O", "1a", 0.7836, 0.6009, 0.8686], ["O", "1a", 0.7785, 0.3685, 0.105], ["O", "1a", 0.7888, 0.8243, 0.6305]], "relaxed_in": "r²SCAN+U (U = 1.7 eV on Mn)", "starting_structure": "a calculated one from the Materials Project"}, "values": {"sites": {"Sn1": {"isomer_shift_mm_per_s": 0.72, "quadrupole_splitting_mm_per_s": -0.26, "Vzz_1e21_V_per_m2": 2.98, "asymmetry": 0.63, "Vzz_axis": "at 82° to its shortest bond (to O)", "contact_hyperfine_field_T": null}, "Sn2": {"isomer_shift_mm_per_s": 0.78, "quadrupole_splitting_mm_per_s": 0.24, "Vzz_1e21_V_per_m2": -2.78, "asymmetry": 0.62, "Vzz_axis": "at 29° to its shortest bond (to O)", "contact_hyperfine_field_T": null}}, "mean_isomer_shift_mm_per_s": 0.75}, "ground_state": {"method": "r²SCAN+U", "program": "dft", "energy_above_hull_meV_per_atom": 85, "magnetic_order": "ferrimagnetic"}, "notes_on_the_results": {"notes": ["At Sn1 the calculation gives a contact hyperfine field of size 16.5 T.", "At Sn2 the calculation gives a contact hyperfine field of size 24.3 T.", "By Löwdin's projections, Sn1's valence shell holds 0.94 s and 1.50 p electrons, of which the p orbital along the axis of Vzz holds 0.50 electrons, and the two across it 0.50 each on average; Sn2's valence shell holds 0.96 s and 1.47 p electrons, of which the p orbital along the axis of Vzz holds 0.49 electrons, and the two across it 0.49 each on average. These counts move charge from anions to cations, so they compare only between sites with like neighbours, and to about 0.03 electron. In our tests an imbalance of under 0.2 electron followed the gradient poorly. In a few test crystals an s electron was worth about +3.6 mm/s of shift, and a p electron −0.4.", "By the DFT code in r²SCAN the crystal is a metal, with moments of up to 4.09 μB, so these values are of another state than the DFT code's in r²SCAN+U.", "The remaining notes are on the crystal's structure and ground state.", "Another structure of this formula, one built by analogy in space group R-3m, lies 50 meV per atom below the crystal.", "Its opposed Mn moments are equal, as in an antiferromagnet, and it counts as ferrimagnetic only because no symmetry relates their sites.", "The electrons with a U may settle in several states, and this is the lowest that a search found in this cell."]}, "run_times": {"this_property": ["r²SCAN single point, 3 runs (28 atoms, spin-polarised): from 34 s (32 k-points) to 3.9 min (256 k-points) on 16 vCPUs (AMD EPYC), summing to 8.1 min.", "r²SCAN single point with electric field gradients, 2 runs (28 atoms, spin-polarised): 3.0 min (168 k-points) and 5.1 min (320 k-points) on 16 vCPUs (Intel Xeon).", "Together these used 4.3 vCPU-hours."]}}